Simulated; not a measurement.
{"formula": "EuBiSb", "space_group": "Cmcm", "property": "Mössbauer parameters", "of": {"nucleus": "151Eu"}, "method": {"name": "r²SCAN+rVV10", "program": "dft", "known_error": "In our tests its isomer shifts missed 26 measured ones by 1.3 mm/s on average, of a range of 14."}, "notes": ["The parameters are for atoms at rest. Velocities are for the γ ray of 21.54 keV. The coupling is eQVzz, for the ground level's tabulated quadrupole moment Q of +903 mb (Stone, IAEA, INDC(NDS)-0833, 2021).", "The isomer shift is against EuF₃, from the density at the nucleus by a straight line that is fitted to the measured shifts of 26 sites. It spreads the shifts of Eu(II) about half as widely again as they are measured. For Eu(III) it has held only in oxides and a fluoride. Beside Cl and Br, r²SCAN left that ion partly divalent, and its shift 4 mm/s too low. We haven't compared this nucleus's calculated couplings with measured ones.", "Spin–orbit coupling is left out, which can move the gradients at and beside Eu, Bi and Sb. In our tests it moved some heavy elements' by next to nothing, and Bi's in Bi₂Se₃ by over half.", "The gradients are those of the magnetic state, whose order, uneven filling of the orbitals or slight distortion can give a site a gradient or an asymmetry that the structure's symmetry forbids.", "In a metal, Eu that is really trivalent or of intermediate valence can come out too nearly divalent, with a shift that is several mm/s too low.", "The remaining notes are on the crystal's structure and ground state.", "r²SCAN can make the volume of a compound of divalent Eu 5% too small."], "caution": "The crystal's structure or ground state is in some doubt; see the notes after the results.", "values": {"sites": {"Eu": {"isomer_shift_mm_per_s": -10.1, "quadrupole_coupling_mm_per_s": 2.6, "Vzz_1e21_V_per_m2": 2.07, "asymmetry": 0.77, "Vzz_axis": "along b"}}}, "structure": {"cell": {"a": 4.705, "b": 17.167, "c": 4.443}, "sites": [["Eu", "4c", 0, 0.0991, 0.25], ["Bi", "4c", 0, 0.7454, 0.25], ["Sb", "4c", 0, 0.4402, 0.25]], "relaxed_in": "r²SCAN+rVV10", "starting_structure": "a calculated one, made by putting other elements into a structure from the Materials Project or the Crystallography Open Database and relaxing it with the learned potential PET-OMat"}, "ground_state": {"method": "r²SCAN+rVV10", "program": "dft", "energy_above_hull_meV_per_atom": 0, "magnetic_order": "antiferromagnetic"}, "notes_on_the_results": {"notes": ["No hyperfine field is given, since in our tests at Eu and Gd its contact part was 3 to 8 times the whole measured field.", "The remaining notes are on the crystal's structure and ground state.", "r²SCAN puts europium's filled 4f states too high, which often closes a gap. In that functional the crystal's electrons nearly fill whole bands, so the real one may well be a semiconductor.", "r²SCAN+rVV10 can choose the wrong magnetic order in a metal."]}, "run_times": {"this_property": ["r²SCAN+rVV10 single point with electric field gradients, 2 runs (12 atoms, spin-polarised): 55 s (252 k-points) and 2.9 min (490 k-points) on 16 vCPUs (Intel Xeon)."]}}